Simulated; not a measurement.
{"material": "amorphous Si₉₁H₉ at 2.272 g/cm³", "nominal_atomic_percent": {"H": 9.0, "Si": 91.0}, "how_its_cells_were_made": "Learned potentials (NEPs) cooled 6 melts of about 110 atoms (starting temperature 2000 to 2100 K) at 4.5 to 290 K/ps, at the stated density. Of several coolings of each, the amorphous one of lowest energy was annealed by the learned potential PET-MAD. The amorphous ones were 4 from NEP89 and 2 from the NEP fitted to PBEsol. VASP, in r²SCAN+rVV10 without spin, then relaxed each glass's atoms at 0 K. Springs hindered gas molecules from forming while it was hot. The density is an input. So fast a quench leaves far more dangling bonds than a real film has, and the composition may really crystallise or unmix.", "cell": "Number 3 of 6. One cell's values scatter about the glass's.", "atoms_in_the_cell": {"H": 10, "Si": 100}, "structure": {"method": "A learned potential's quench, last relaxed in r²SCAN+rVV10 by our DFT code.", "cubic_cell_side_angstrom": 12.724, "positions_angstrom": {"H": [[6.87, 0.07, 11.63], [7.98, 1.95, 11.33], [8.11, 1.17, 5.02], [1.47, 9.08, 10.49], [8.37, 11.99, 1.13], [12.26, 0.56, 1.52], [7.38, 10.4, 3.18], [8.83, 9.68, 0.66], [7.14, 1.45, 2.99], [5.47, 11.71, 0.86]], "Si": [[4.43, 3.2, 1.72], [6.59, 9.77, 7.38], [10.22, 5.2, 7.32], [8.38, 12.3, 9.21], [1.0, 6.11, 7.14], [12.16, 4.69, 6.13], [6.22, 11.59, 8.78], [4.88, 7.07, 6.28], [6.35, 7.53, 4.42], [8.29, 9.05, 10.56], [2.02, 0.93, 3.55], [8.3, 1.73, 9.89], [11.46, 4.96, 3.88], [6.0, 1.28, 3.95], [6.21, 6.36, 8.04], [6.42, 2.38, 8.65], [2.25, 9.65, 7.4], [3.25, 1.52, 7.49], [4.41, 9.31, 6.48], [1.5, 7.99, 3.99], [11.98, 8.8, 12.68], [0.98, 3.18, 9.84], [3.94, 0.42, 11.28], [2.63, 10.53, 1.1], [6.67, 6.63, 1.02], [8.14, 4.96, 2.02], [12.44, 1.8, 8.41], [10.22, 4.51, 9.52], [8.65, 5.26, 11.13], [9.6, 12.36, 0.36], [9.57, 4.17, 0.27], [6.05, 12.21, 5.35], [9.57, 7.45, 6.91], [9.63, 7.4, 11.48], [6.31, 5.55, 11.68], [10.58, 2.22, 9.75], [6.16, 9.55, 3.2], [2.57, 4.18, 2.8], [2.13, 2.07, 5.55], [0.81, 8.2, 6.22], [5.24, 6.27, 2.82], [6.12, 4.17, 2.98], [10.06, 10.12, 4.67], [2.38, 10.14, 3.42], [11.74, 8.3, 10.4], [11.55, 10.65, 9.9], [8.64, 7.16, 4.72], [2.18, 12.02, 10.31], [4.93, 6.56, 10.01], [6.59, 4.14, 7.12], [4.43, 8.76, 10.65], [11.88, 4.89, 0.02], [4.13, 1.05, 2.6], [8.71, 3.86, 6.18], [0.02, 6.85, 0.91], [5.6, 3.33, 5.08], [4.84, 3.8, 12.21], [9.25, 1.58, 5.89], [5.85, 11.88, 11.02], [8.05, 10.95, 5.89], [0.1, 12.07, 11.3], [4.49, 10.54, 4.51], [12.16, 7.11, 3.14], [11.17, 1.45, 4.61], [6.31, 9.72, 11.62], [0.97, 11.51, 6.76], [2.69, 4.79, 12.18], [3.23, 5.36, 6.76], [2.55, 9.78, 9.72], [0.85, 3.2, 12.58], [7.84, 8.09, 8.39], [0.97, 11.72, 4.38], [1.0, 2.55, 2.17], [11.49, 2.82, 2.73], [9.49, 12.33, 7.19], [1.52, 0.32, 8.38], [0.65, 6.72, 9.45], [9.8, 8.55, 0.83], [9.14, 5.01, 4.15], [2.74, 5.71, 10.07], [11.25, 9.04, 6.44], [10.3, 1.96, 0.66], [9.48, 11.12, 10.87], [11.5, 11.06, 7.58], [11.54, 11.97, 1.66], [2.9, 6.46, 2.88], [3.63, 8.61, 0.13], [2.33, 6.77, 0.67], [4.11, 12.35, 0.79], [11.91, 1.6, 11.67], [12.27, 4.98, 10.43], [11.4, 11.92, 3.96], [3.06, 3.66, 8.75], [3.33, 3.9, 4.97], [5.86, 8.81, 0.99], [10.09, 8.29, 3.18], [4.6, 2.52, 10.25], [5.45, 0.57, 7.43], [0.38, 10.75, 0.48], [12.64, 2.42, 6.19]]}}, "density": {"method": "It's an input.", "g_per_cm3": 2.27}, "pressure": {"method": "The static pressure at that density, in r²SCAN+rVV10 by our DFT code.", "known_error": "It was within 1.5 GPa of VASP's in 19 films. It depends on the quench, and isn't a prediction of a deposited film's stress.", "gpa": 1.0}, "thermal_conductivity": {"method": "Calculated by the harmonic theory of Allen and Feldman, in r²SCAN+rVV10 without spin, by our plane-wave PAW DFT code. That relaxed the cell's atoms again at its volume, to 0.003 eV/Å, and found its force constants by perturbation theory, at 500 eV and the k-point (¼, ¼, ¼). They were interpolated to 4×4×4 wavevectors, with the long-ranged forces of the Born charges. A mode's diffusivity sums its couplings to the others by the heat flux, and we gave that sum's delta function a Gaussian's standard deviation of 1.1 meV, which is four spacings of the lower half of the modes. The modes have Bose–Einstein statistics, and the structure is frozen at every temperature. Anharmonicity, the long free paths of sound waves, any electrons' heat and a film's interfaces are left out.", "known_error": "It failed its check, and can read far too low. For 17 films of silicon nitride, silicon and carbon at room temperature, it gave a median 0.7 of the measured value, and 0.4 to 1.0 for eight in ten. It told them apart no better than one constant does. Hydrogenated silicon came out at a third of the measured value, and a bulk diamond-like carbon at under a tenth. Three carbon films read 0.8 to 1.5 at room temperature, and 0.4 to 0.9 at 100 K.", "cautions": ["Some of these results are doubtful; see the notes after them."], "at_300_k_w_per_m_k": 0.746, "along_x_y_and_z_at_300_k_w_per_m_k": [0.739, 0.746, 0.752], "by_temperature_w_per_m_k": {"100 K": 0.453, "150 K": 0.591, "200 K": 0.67, "250 K": 0.717, "300 K": 0.746, "400 K": 0.778, "500 K": 0.794, "600 K": 0.803}, "notes_on_the_results": {"cautions": ["In this cell, halving or doubling the Gaussian changes the value at 300 K by 12%.", "In this cell, halving or doubling the Gaussian changes the value at 100 K by 18%."]}}, "dielectric_response": {"method": "Perturbation theory in r²SCAN+rVV10 by our DFT code, on a shifted 2×2×2 mesh, with the ions' part from the harmonic modes at Γ. One soft mode can dominate that part in a cell.", "known_error": "These weren't checked against measurements, and defect levels in a quenched cell's gap can inflate them. In 16 cells the electronic constant was a median 7% above that of a method in VASP, and the static one 11%.", "electronic_dielectric_constant": 16.1, "static_dielectric_constant": 17.4, "mean_born_charges_e": {"H": -0.74, "Si": 0.07}}, "run_times": ["r²SCAN+rVV10 relaxation, perturbation theory with a field and Allen–Feldman sums in our DFT code (110 atoms): 1,919 s on 16 vCPUs (AMD EPYC)."]}